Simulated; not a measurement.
{"formula": "Ca2ThPuN4", "space_group": "P2/m", "property": "effective masses", "method": {"name": "r²SCAN without spin–orbit coupling or phonons, as the bare bands' conductivity masses, averaged over each edge's carriers at 300 K", "program": "The DFT code and BoltzTraP2 26.3.1", "known_error": "We have no test on magnets or on bands as narrow as its electrons', whose masses depend strongly on the functional, and whose real carriers often hop as small polarons."}, "notes": ["A carrier's mass is the harmonic mean over directions.", "The distance to the next band is the least at one k-point, among the states within 0.1 eV of the edge.", "The moments are held in their order, which a real crystal may have lost at 300 K. Another order, even of nearly the same energy, can halve or double a heavy mass.", "In reality an actinide's 5f bands are much changed by spin–orbit coupling and by correlation, which are left out, so the figures for any edge that is made of them are only a rough guide.", "The remaining notes are on the crystal's structure and ground state.", "A partly filled 5f shell has several states in r²SCAN, and a calculation can end in one that is up to 0.1 eV per atom above the lowest, with another gap and another ranking of the magnetic orders.", "r²SCAN puts the filled 5f levels of plutonium too high and the empty ones too low, so the real gap may be much wider than r²SCAN's.", "r²SCAN can choose the wrong magnetic order, or give one to a crystal that really has none."], "caution": "Some of these results are doubtful; see the notes after them.", "values": {"electron_mass_mₑ": 13, "electron_masses_by_direction_mₑ": {"along b": 5.8, "at 8° from [10−1]": 30, "at 9° from [101]": 34}, "electron_density_of_states_mass_mₑ": 15, "effective_density_of_conduction_states_at_300_K_per_cm3": 1.4e+21, "distance_to_the_next_conduction_band_of_its_spin_eV": 0.0, "hole_mass_mₑ": 1.1, "hole_masses_by_direction_mₑ": {"at 10° from c": 0.69, "along b": 1.0, "at 10° from the normal to the bc plane": 2.6}, "hole_density_of_states_mass_mₑ": 1.0, "effective_density_of_valence_states_at_300_K_per_cm3": 2.7e+19, "distance_to_the_next_valence_band_of_its_spin_eV": 0.13}, "structure": {"cell": {"a": 6.119, "b": 3.583, "c": 6.205, "beta": 109.92}, "sites": [["Ca", "1a", 0, 0, 0], ["Ca", "1f", 0, 0.5, 0.5], ["Th", "1e", 0.5, 0.5, 0], ["Pu", "1g", 0.5, 0, 0.5], ["N", "2m", 0.2726, 0, 0.7542], ["N", "2n", 0.2816, 0.5, 0.271]], "relaxed_in": "r²SCAN", "starting_structure": "a calculated one from the Alexandria database"}, "ground_state": {"method": "r²SCAN", "program": "dft", "energy_above_hull_meV_per_atom": 20, "magnetic_order": "antiferromagnetic", "kind_of_order_is_decided_in_this_method": false}, "notes_on_the_results": {"notes": ["HSE06 puts a band edge in another valley, so the masses may differ from these.", "The gap of these bands, 0.81 eV, is well under HSE06's, 1.72, so their edges may be other states than the real ones, or have other shapes.", "The magnetic cell is twice as large as the crystal's primitive cell. That folds the bands, so the next band can be the same one, brought from another wavevector.", "The remaining notes are on the crystal's structure and ground state.", "The ground state's moments on plutonium are the spins alone, without the orbital moments that spin–orbit coupling brings. The real moments on plutonium, and their order, may be quite different, or they may vanish.", "The magnetic order is undecided, since the lowest states are too close to rank with confidence.", "The gap depends on the order: in r²SCAN and on the same k-points, another state, with a net moment of 4.0 μB per formula unit, has a gap that is 0.32 eV narrower."]}, "run_times": {"this_property": ["r²SCAN single point with band energies, 6 runs (16 atoms, 168 k-points, spin-polarised): from 51 s (bands at 1 k-point) to 2.3 min (bands at 290 k-points) on 16 vCPUs (Intel Xeon), summing to 9.6 min.", "BoltzTraP2, band interpolation and Boltzmann transport (16 atoms, 14 bands, 574 irreducible k-points): 8 s on 4 vCPUs (AMD EPYC).", "Together these used 2.6 vCPU-hours."]}}